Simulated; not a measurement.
{"reaction": "Hf(OMe)3(OEt) → Hf(OMe)2(OEt) + OMe", "what": "Loss of OMe from ethoxotrimethoxohafnium as a radical, in the gas", "ligands": {"OMe": "methoxo", "OEt": "ethoxo"}, "about": "Each species is calculated as one uncharged molecule in vacuum, in its lowest form found, whatever its form in a real solid, liquid or vapour. Molecules are chosen to fill series, and some have never been made.", "series": ["Loss of OMe from M(OMe)3(OEt) as a radical, in the gas", "Loss of X from Hf(OEt)X3 as a radical, in the gas", "Loss of OMe from Hf(OMe)3Z as a radical, in the gas"], "method": {"program": "The DFT code, in Gaussian basis sets, with all electrons and scalar relativity (X2C).", "structures": "Shapes, conformers and spins were searched with the learned potential OrbMol-v2. The lowest few of each spin were then relaxed in PBE0-D3(BJ), which also gave the harmonic vibrations. That used x2c-TZVPPall on C and H, and the energies' basis on other atoms.", "energies": "Single points on those structures, each with a search for lower electronic states, in x2c-TZVPPall (quadruple zeta from K on) with added diffuse functions, and with no counterpoise correction. Open shells are unrestricted, and so is a singlet where that lowers it. Each species has the spin that is lowest in ωB97M-V, which is the main method. ωB97M(2) is a double hybrid. Its second-order term can fail badly for a partly filled d shell, above all in the first row.", "CCSD(T)": "On restricted Hartree–Fock orbitals, in x2c-TZVPPall, plus MP2's change on going to x2c-QZVPPall with added diffuse functions. Hf to Hg instead have cc-pwCVTZ-PP and cc-pwCVQZ-PP, with core potentials. The valence is correlated, with any shells just under it, and the rest is frozen. It isn't extrapolated to a complete basis.", "thermal_terms": "An ideal gas at 1 bar, of rigid rotors with PBE0-D3(BJ)'s unscaled harmonic vibrations. The entropy of modes under about 100 cm⁻¹ is damped by Grimme's formula. Only one conformer counts, so entropies and free energies of floppy molecules are rough. All the methods share these terms, and the spin–orbit shift.", "charges_and_bond_orders": "Intrinsic charges and spin populations come from the DFT code's own form of intrinsic atomic orbitals, and bond orders are Wiberg–Mayer indices in similar orbitals.", "spin_orbit_coupling": "Its shift is that of self-consistent two-component PBE0, in a triple-zeta basis with spin–orbit core potentials on heavy atoms. A light degenerate radical has its first-order lowering instead, and a free F, Cl or Br atom has its hydride's shift plus that lowering (an atom's from the DFT code's built-in PBE atom)."}, "check_against_measurements": "This reaction counts as unchecked, as the check had too few cases like it. On 30 measured transition metals' bond enthalpies (nearly all to F, Cl or methyl, and none of them to Zr or Hf), ωB97M-V is off by a mean of 18 kJ/mol (4.8%), and passes the marks that were set beforehand.", "check_of_the_search": "Of 139 random reactions that were searched again, with 2.5 times the effort and other random starts, 0 of 263 species and 2 of 32 saddles came out over 4 kJ/mol lower. The largest fall in a barrier was 41 kJ/mol (13%). The reaction enthalpies moved by a mean of 0.1 kJ/mol (0.04%). That leaves out 1 whose repeat hadn't ended.", "products_less_reactants": {"enthalpy_at_298_K_kJ_per_mol": {"ωB97M-V": 483.0, "PBE0-D3(BJ)": 462.5, "r²SCAN-D4": 459.1, "ωB97M(2)": 485.0, "CCSD(T)": 496.0}, "agreement": "The 5 values agree on its sign. They span 37 kJ/mol, or 8% of ωB97M-V's.", "its_parts_kJ_per_mol": {"ωB97M-V electronic energy": 496.4, "spin–orbit shift": -0.8, "PBE0-D3(BJ) zero-point energy": -13.0, "heating to 298 K": 0.5}, "PBE0-D3(BJ)_entropy_at_298_K_J_per_mol_K": 183, "ωB97M-V_Gibbs_energy_at_1_bar_kJ_per_mol": {"298 K": 428, "500 K": 387, "700 K": 346}, "D3(BJ)_dispersion's_part_of_PBE0's_value_kJ_per_mol": 7.7}, "the_broken_bond_in_PBE0-D3(BJ)": {"ligand": "OMe", "distances_Å": {"Hf–O": 1.916}, "bond_order": 0.96, "relaxed_force_constant_N_per_m": 406, "ligand's_intrinsic_charge_e": -0.39, "ligand's_Bader_charge_e": -0.67, "electronic_energy_to_part_the_unrelaxed_fragments_kJ_per_mol": 504, "their_relaxation_afterwards_kJ_per_mol": {"the rest": -24, "the ligand": -5}}, "ceilings_on_the_rate": {"method": "A rough ceiling, as no path was searched: the equilibrium constant, times the rate at which the two products would rejoin if every collision of hard spheres 5 Å across did so, and at most kT/h. A barrier to rejoining, a change of spin or the need to line up makes the real rate lower, perhaps by powers of ten. It's the forward rate alone, in the high-pressure limit, so a small molecule at a reactor's pressure can be far slower, and a surface far faster. The rates aren't checked against measurements, and an error of 10 kJ/mol changes one 8-fold at 300 °C. The methods share their entropies, whose error can be tenfold too, and isn't in the spread.", "200 °C": {"log10_of_the_rate_per_s": {"ωB97M-V": -33.5, "PBE0-D3(BJ)": -31.2, "r²SCAN-D4": -30.9, "ωB97M(2)": -33.7, "CCSD(T)": -34.9}, "spread_across_methods_in_powers_of_ten": 4.1, "in_ωB97M-V": {"set_by": "the products' parting", "ΔH_kJ_per_mol": 482, "log10_of_the_prefactor_of_exp(−ΔH/RT)_per_s": 19.6}}, "300 °C": {"log10_of_the_rate_per_s": {"ωB97M-V": -24.1, "PBE0-D3(BJ)": -22.2, "r²SCAN-D4": -21.9, "ωB97M(2)": -24.3, "CCSD(T)": -25.3}, "spread_across_methods_in_powers_of_ten": 3.4, "in_ωB97M-V": {"set_by": "the products' parting", "ΔH_kJ_per_mol": 481, "log10_of_the_prefactor_of_exp(−ΔH/RT)_per_s": 19.7}}, "400 °C": {"log10_of_the_rate_per_s": {"ωB97M-V": -17.5, "PBE0-D3(BJ)": -15.9, "r²SCAN-D4": -15.7, "ωB97M(2)": -17.7, "CCSD(T)": -18.5}, "spread_across_methods_in_powers_of_ten": 2.9, "in_ωB97M-V": {"set_by": "the products' parting", "ΔH_kJ_per_mol": 480, "log10_of_the_prefactor_of_exp(−ΔH/RT)_per_s": 19.7}}}, "species": [{"species": "Hf(OMe)3(OEt)", "name": "ethoxotrimethoxohafnium", "formula": "C5H14HfO4", "spin": "singlet", "starts_relaxed": {"by the learned potential": 40, "by DFT, until clearly higher": 3}, "in_PBE0-D3(BJ)": {"bonds_to_the_centre": [{"ligand": "OMe", "count": 3, "distances_Å": {"Hf–O": 1.916}, "bond_order": 0.96, "relaxed_force_constant_N_per_m": 406, "ligand's_intrinsic_charge_e": -0.39}, {"ligand": "OEt", "count": 1, "distances_Å": {"Hf–O": 1.916}, "bond_order": 0.97, "relaxed_force_constant_N_per_m": 399, "ligand's_intrinsic_charge_e": -0.39}], "angles_degrees": {"O–Hf–O": [109, 110]}, "centre's_charge_e": {"intrinsic": 1.57, "Bader": 2.69}, "dipole_moment_D": 0.18, "highest_filled_level_eV": -7.46, "orbital_gap_eV": 7.19, "zero_point_energy_kJ_per_mol": 508.3, "entropy_at_298_K_J_per_mol_K": 575, "strongest_harmonic_infrared_bands_[cm⁻¹,km/mol]": [[488, 206], [1218, 697], [1229, 1379], [3002, 475], [3067, 244]], "atoms_Å": "Hf 0.000 0.000 0.000; C -1.531 -0.778 2.817; O -0.888 -0.465 1.633; H -2.354 -1.479 2.641; H -0.837 -1.242 3.527; H -1.945 0.121 3.286; C -1.423 -1.589 -2.516; O -0.828 -0.920 -1.461; H -1.840 -0.882 -3.241; H -0.696 -2.221 -3.037; H -2.238 -2.230 -2.161; C 3.185 -0.842 0.182; O 1.846 -0.502 0.104; H 3.818 0.051 0.141; H 3.470 -1.497 -0.648; H 3.400 -1.368 1.119; C -1.018 3.428 -1.898; C -0.269 3.236 -0.597; O -0.129 1.891 -0.280; H -2.018 2.994 -1.833; H -1.117 4.491 -2.130; H -0.488 2.944 -2.720; H 0.724 3.696 -0.667; H -0.801 3.745 0.217"}}, {"species": "Hf(OMe)2(OEt)", "name": "ethoxodimethoxohafnium", "formula": "C4H11HfO3", "spin": "doublet", "⟨S²⟩_in_ωB97M-V": 0.751, "starts_relaxed": {"by the learned potential": 32, "by DFT, until clearly higher": 3}, "in_PBE0-D3(BJ)": {"bonds_to_the_centre": [{"ligand": "OMe", "count": 2, "distances_Å": {"Hf–O": 1.909}, "bond_order": 1.01, "relaxed_force_constant_N_per_m": 410, "ligand's_intrinsic_charge_e": -0.38}, {"ligand": "OEt", "count": 1, "distances_Å": {"Hf–O": 1.909}, "bond_order": 1.01, "relaxed_force_constant_N_per_m": 409, "ligand's_intrinsic_charge_e": -0.38}], "angles_degrees": {"O–Hf–O": [120]}, "centre's_charge_e": {"intrinsic": 1.14, "Bader": 2.07}, "centre's_intrinsic_spin_population": 1.04, "dipole_moment_D": 0.14, "highest_filled_level_eV": -4.45, "orbital_gap_eV": 3.16, "zero_point_energy_kJ_per_mol": 399.8, "entropy_at_298_K_J_per_mol_K": 525, "strongest_harmonic_infrared_bands_[cm⁻¹,km/mol]": [[493, 74], [1212, 728], [1223, 695], [3011, 314], [3078, 136]], "atoms_Å": "Hf 0.000 0.000 0.000; C -1.256 -1.922 2.365; O -0.728 -1.117 1.367; H -1.408 -1.350 3.286; H -0.584 -2.757 2.587; H -2.222 -2.333 2.056; C 2.021 -1.278 -2.268; O 1.174 -0.736 -1.313; H 1.824 -2.347 -2.402; H 3.066 -1.159 -1.966; H 1.886 -0.781 -3.234; C 0.555 4.035 -0.230; C -0.712 3.222 -0.080; O -0.442 1.857 -0.046; H 1.072 3.773 -1.155; H 0.324 5.103 -0.254; H 1.231 3.848 0.606; H -1.391 3.429 -0.916; H -1.236 3.510 0.839"}}, {"species": "OMe", "name": "methoxyl radical", "formula": "CH3O", "smiles": "C[O]", "spin": "doublet", "⟨S²⟩_in_ωB97M-V": 0.754}], "run_times": ["search over shapes, conformers and spins, with the learned potential OrbMol-v2, 3 runs (5 to 24 atoms): 16 to 153 s each on 4 vCPUs (AMD EPYC).", "PBE0-D3(BJ) relaxations and vibrations, in the DFT code (24 atoms): 444 s on 16 vCPUs (AMD EPYC).", "single points in four functionals, with PBE0's charges and bond orders, in the DFT code (24 atoms): 150 s on 16 vCPUs (AMD EPYC).", "PBE0-D3(BJ) relaxations and vibrations, in the DFT code (19 atoms): 894 s on 8 vCPUs (AMD EPYC).", "single points in four functionals, with PBE0's charges and bond orders, in the DFT code (19 atoms): 364 s on 8 vCPUs (AMD EPYC).", "PBE0-D3(BJ) relaxations and vibrations, in the DFT code (5 atoms): 26 s on 4 vCPUs (AMD EPYC).", "single points in four functionals, with PBE0's charges and bond orders, in the DFT code (5 atoms): 17 s on 4 vCPUs (AMD EPYC).", "PBE0 single points without and with spin–orbit coupling, in the DFT code, 2 runs (19 to 24 atoms): 26 to 104 s each on 8 vCPUs (AMD EPYC).", "CCSD(T) in a triple-zeta basis, and MP2 in a quadruple-zeta one, in the DFT code, 2 runs (19 to 24 atoms): 38 to 50 s each on one H100.", "PBE0 single points without and with spin–orbit coupling, in the DFT code (5 atoms): 7 s on 4 vCPUs (AMD EPYC).", "CCSD(T) in a triple-zeta basis, and MP2 in a quadruple-zeta one, in the DFT code (5 atoms): 16 s on 4 vCPUs (AMD EPYC).", "PBE0-D3(BJ) single points of the two unrelaxed fragments, in the DFT code (19 atoms): 22 s on 8 vCPUs (AMD EPYC)."]}